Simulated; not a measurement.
{"formula": "HfAuGa2", "space_group": "P4/mmm", "property": "plasma frequency and Fermi velocity", "method": {"name": "r²SCAN", "program": "The DFT code and BoltzTraP2 26.3.1", "known_error": "In our tests on 28 metals, its plasma frequencies missed the measured ones by 13% in the median and were mostly too high, most of all in the magnets Fe and FeSn, at 1.7 and 2.6 times the measured."}, "notes": ["BoltzTraP2 interpolated the bands from 270 irreducible k-points. The sums over the Fermi surface are at 300 K, without spin–orbit coupling. The plasma frequency is Drude's, unscreened. All electrons are taken to have one mean free path λ, which isn't calculated. Correlations that make electrons heavier are left out."], "values": {"plasma_frequency_eV": 5.46, "rms_fermi_velocity_1e5_m_per_s": 7.8, "resistivity_times_mean_free_path_1e-16_ohm_m2": 13.8, "lowest_plasma_frequency_eV": 5.18, "highest_plasma_frequency_eV": 5.97, "resistivity_times_mean_free_path_along_best_axis_1e-16_ohm_m2": 11.3, "resistivity_times_mean_free_path_along_worst_axis_1e-16_ohm_m2": 15.6}, "structure": {"cell": {"a": 4.163, "c": 3.956}, "sites": [["Hf", "1a", 0, 0, 0], ["Au", "1c", 0.5, 0.5, 0], ["Ga", "2e", 0, 0.5, 0.5]], "relaxed_in": "r²SCAN", "starting_structure": "a calculated one from the Open Quantum Materials Database"}, "ground_state": {"method": "r²SCAN", "program": "dft", "energy_above_hull_meV_per_atom": 19, "magnetic_order": "none"}, "notes_on_the_results": {"notes": ["The plasma frequency is 5.18 eV in the ab plane and 5.97 along c, with a root mean square of 5.46. On their own k-mesh, these sums have 0.32 states per eV and atom at the Fermi level.", "The resistivity times λ is 15.6 × 10⁻¹⁶ Ω m² in the ab plane and 11.3 along c, with a harmonic mean of 13.8."]}, "run_times": {"this_property": ["r²SCAN single point with band energies, 3 runs (4 atoms, 640 k-points): from 9 s (bands at 115 k-points) to 10 s (bands at 320 k-points) on 4 vCPUs (AMD EPYC), summing to 29 s.", "BoltzTraP2, band interpolation and Boltzmann transport, 2 runs (4 atoms, 3 bands): 7 s (115 irreducible k-points) and 7 s (270 irreducible k-points) on 4 vCPUs (AMD EPYC).", "Together these used 2.9 vCPU-minutes."]}}